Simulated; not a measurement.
{"formula": "TiSnO4", "space_group": "I-4m2", "property": "Seebeck coefficient against doping and temperature", "of": {"carriers": "holes"}, "method": {"name": "Boltzmann equation at a constant relaxation time, on HSE06's bands with spin–orbit coupling, as our own script fitted them to its levels and r²SCAN's", "program": "The DFT code and BoltzTraP2 26.3.1", "known_error": "In our only tests with gaps over 1 eV in r²SCAN, on three oxides and TiCoSb, whose gaps reach 2.2 eV, it fell short of all 14 measured coefficients, typically by a third."}, "notes": ["BoltzTraP2 interpolated the bands from 176 k-points that symmetry leaves distinct, and misses further points near the edges by about 1 meV.", "Each mass is that of one parabolic band with as many holes and the same conductivity or Seebeck coefficient.", "The values without an axis are for grains of all orientations side by side.", "While one sign of carrier conducts, the coefficient depends on how the relaxation time changes with energy, and not on its length. The second set of values has scattering in proportion to the density of states, which in doped crystals missed measurements by more, nearly always falling short, and sometimes had the wrong sign.", "Doping only moves the Fermi level in the static crystal's bands, which is crude at 10²¹ per cm³. Phonon drag and polarons are left out, and whether the crystal can be so doped or so heated isn't calculated.", "The remaining notes are on the crystal's structure and ground state.", "The gap in r²SCAN is typically 20 to 30% too narrow, by our tests."], "caution": "Some of these results are doubtful; see the notes after them.", "structure": {"cell": {"a": 3.853, "c": 10.197}, "sites": [["Ti", "2a", 0, 0, 0], ["Sn", "2c", 0, 0.5, 0.25], ["O", "4e", 0, 0, 0.1954], ["O", "4f", 0, 0.5, 0.0424]], "relaxed_in": "r²SCAN", "starting_structure": "a calculated one from the Alexandria database"}, "values": {"net_doping_per_cm3": [1e+18, 1e+19, 1e+20, 1e+21], "seebeck_coefficient_microvolt_per_K": {"300 K": [740, 541, 344, 154], "600 K": [808, 610, 412, 216], "900 K": [850, 651, 453, 256]}, "seebeck_coefficient_with_scattering_by_density_of_states_microvolt_per_K": {"300 K": [707, 509, 314, 144], "600 K": [798, 600, 402, 210], "900 K": [834, 636, 437, 240]}, "seebeck_coefficient_by_axis_microvolt_per_K": {"a": {"300 K": [757, 558, 361, 172], "600 K": [823, 625, 427, 229], "900 K": [860, 662, 464, 265]}, "c": {"300 K": [696, 497, 298, 95], "600 K": [738, 540, 341, 138], "900 K": [776, 578, 379, 182]}}, "conductivity_over_relaxation_time_1e18_per_ohm_m_s": {"300 K": [0.0065, 0.065, 0.65, 6.0], "600 K": [0.0058, 0.058, 0.57, 5.6], "900 K": [0.0054, 0.054, 0.54, 5.4]}, "conductivity_over_relaxation_time_by_axis_1e18_per_ohm_m_s": {"a": {"300 K": [0.007, 0.07, 0.7, 7.0], "600 K": [0.0071, 0.071, 0.71, 7.2], "900 K": [0.0072, 0.072, 0.72, 7.2]}, "c": {"300 K": [0.0055, 0.055, 0.53, 4.0], "600 K": [0.003, 0.03, 0.3, 2.4], "900 K": [0.002, 0.02, 0.2, 1.7]}}, "fermi_level_below_the_valence_band_top_eV": {"300 K": [-0.16, -0.1, -0.04, 0.03], "600 K": [-0.37, -0.26, -0.14, 0.0], "900 K": [-0.6, -0.42, -0.24, -0.05]}, "conductivity_mass_in_electron_masses": {"300 K": [4.3, 4.3, 4.4, 4.7], "600 K": [4.9, 4.9, 4.9, 5.0], "900 K": [5.2, 5.2, 5.2, 5.3]}, "seebeck_mass_in_electron_masses": {"300 K": [6.7, 6.7, 6.7, 6.4], "600 K": [5.7, 5.7, 5.7, 5.5], "900 K": [5.3, 5.3, 5.3, 5.1]}, "highest_power_factor_over_relaxation_time_1e10_W_per_m_K2_s": {"300 K": 14, "600 K": 26, "900 K": 35}, "doping_at_that_power_factor_per_cm3": {"300 K": 9e+20, "600 K": 1e+21, "900 K": 1e+21}, "seebeck_coefficient_at_that_power_factor_microvolt_per_K": {"300 K": 166, "600 K": 216, "900 K": 256}, "gap_of_these_bands_eV": 3.95}, "ground_state": {"method": "r²SCAN", "program": "dft", "energy_above_hull_meV_per_atom": 82, "magnetic_order": "none"}, "notes_on_the_results": {"notes": ["The bands are r²SCAN's, corrected by a fit to HSE06's own levels at 60 k-points. Near the edges the fit misses a point that is left out of it by about 2 meV, on average.", "The bands have a gap of 3.95 eV, against a gap of 2.77 eV in r²SCAN with spin–orbit coupling.", "Within 0.3 eV of their top, the valence bands have maxima at a point near k = (0.42, 0.42, 1) (4 valleys, in one spin–orbit branch) and at the zone-boundary point k = (0.5, 0.5, 0) (2 valleys, in one spin–orbit branch, 0.01 eV lower). Here k is in the reciprocal axes of the conventional cell. Valleys with a barrier of under 15 meV between them count as one. Where the coupling parts the spins, a valley that is named for a point may lie beside it.", "The highest power factor is sought among the dopings of 10¹⁷ to 10²¹ per cm³ that give the coefficient the carriers' own sign, and leave the Fermi level within 0.5 eV of the gap. At 600 and 900 K it is still rising at one of those limits.", "The remaining notes are on the crystal's structure and ground state.", "Another structure of this formula, one from the Materials Project in space group Cmmm, lies 56 meV per atom below the crystal."]}, "run_times": {"this_property": ["r²SCAN+SOC single point with band energies, 4 runs (6 atoms, 147 k-points): from 9 s (bands at 10 k-points) to 17 s (bands at 60 k-points) on 4 vCPUs (AMD EPYC), summing to 53 s.", "r²SCAN+SOC single point with band energies (6 atoms, 147 k-points, bands at 112 k-points): 10 s on 16 vCPUs (AMD EPYC).", "Gaussian-process model of a hybrid's correction to the bands, 3 runs: 2 s each on 4 vCPUs (AMD EPYC), summing to 6 s.", "HSE06+SOC single point with band energies, 2 runs (6 atoms, 75 k-points, light settings): 35 s (bands at 20 k-points) and 42 s (bands at 28 k-points) on 16 vCPUs (AMD EPYC).", "BoltzTraP2, band interpolation and Boltzmann transport (6 atoms, 12 bands, 176 irreducible k-points): 8 s on 4 vCPUs (AMD EPYC).", "BoltzTraP2, band interpolation and search for valleys (6 atoms, 12 bands, 176 irreducible k-points): 4 s on 4 vCPUs (AMD EPYC).", "Together these used 28 vCPU-minutes."]}}